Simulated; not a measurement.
{"material": "amorphous Si₆₉Al₃₁ oxide", "family": "silicate glasses and oxynitrides", "design": {"base": "Si", "second": "Al", "second_percent": 31, "third": null, "third_percent": 0, "fourth": null, "fourth_percent": 0, "nitrogen": 0}, "nominal_atomic_percent": {"Al": 10.9, "O": 64.85, "Si": 24.25}, "method": "One cell of this glass, which learned potentials quenched from the melt and DFT then relaxed. One cell's values scatter about the glass's. Springs kept the hot anions from pairing. So fast a quench leaves more disorder than a real glass has, and the composition may really crystallise or unmix. VASP then calculated the cells in r²SCAN+rVV10 at one k-point, without spin. A cell counts as relaxed if no force is over 0.15 eV/Å. A learned potential proposes how the ions follow a strain or a field, and directions in which it slides are pinned. That can leave one cell's modulus a fifth too high. The moduli are Voigt's averages, an upper bound. Neighbours are counted within 1.32 times the cation's usual distance to its three nearest anions, and their means are over the cations. The mean bond length averages each kind of bond's median. The formation energy is from the elements' crystals and molecules, whose runs had their own cutoff and k-meshes, with no correction. The electrons' responses are plain r²SCAN's. The spectrum is of independent electrons on a finer mesh, with the empty bands raised by HSE06's shift. Tauc's line is fitted where α is 30,000 to 200,000 per cm, and no gap is given where it ends well below the cells' lowest transitions. The index is at 633 nm, from ε∞ in a finite field, with that spectrum's dispersion.", "check_against_measurements": {"summary": "Against measurements on dense films and bulk glasses of oxides and oxynitrides, this method's mean error, and its root-mean-square error in a change, were: density 1% low and 5% (45 cases); Young's modulus 18% low and 21% (29 cases); index 1% high and 3% (34 cases); dielectric constant κ 3% low and 37% (76 cases); Tauc gap 13% low and 23% (31 cases, and 1 with no value). Over amorphous materials of all sorts, they were 1% high and 2% for 50 bond lengths, and 1% high and 13% for 53 coordination numbers. No formation energy or thermal conductivity was compared.", "properties": {"density": {"bar": "met", "least_change_taken_as_resolved": "12%"}, "Young's modulus": {"bar": "missed, with an error in a change of 21% (23% among films), against a bar of 11% and 64% for predicting no change", "least_change_taken_as_resolved": "26%"}, "refractive index": {"bar": "missed, with an error in a change of 4.1% among films, against a bar of 3.5% and 19% for predicting no change", "least_change_taken_as_resolved": "7%"}, "dielectric constant κ": {"bar": "missed, with an error in a change of 37% (45% among films), against a bar of 15% and 90% for predicting no change", "least_change_taken_as_resolved": "57%"}, "Tauc gap": {"bar": "missed, with an error in a change of 23%, against a bar of 9% and 39% for predicting no change", "least_change_taken_as_resolved": "26%"}, "mean bond length": {"bar": "missed, with an error in a change of 2.7% among films, against a bar of 2% and 22% for predicting no change", "least_change_taken_as_resolved": "4%"}, "mean coordination number": {"bar": "missed, with an error in a change of 13% (15% among films), against a bar of 10% and 69% for predicting no change", "least_change_taken_as_resolved": "17%"}}}, "atoms_in_the_cell": {"Al": 10, "O": 63, "Si": 24}, "density_g_per_cm3": 2.393, "youngs_modulus_gpa": 61.682, "mean_coordination": 4.0, "mean_bond_length_angstrom": 1.654, "formation_energy_ev_per_atom": -2.972, "bulk_modulus_gpa": 34.396, "shear_modulus_gpa": 25.677, "failures": [], "structure_from_the_learned_potential": {"cubic_cell_side_angstrom": 11.085, "positions_angstrom": {"Al": [[6.379, 7.259, 11.021], [1.089, 4.005, 4.212], [2.166, 7.278, 4.225], [10.814, 1.069, 8.583], [9.068, 10.111, 1.903], [5.538, 4.073, 7.878], [8.118, 8.272, 6.387], [11.082, 6.144, 2.85], [2.564, 5.595, 7.321], [9.714, 3.094, 10.067]], "O": [[1.111, 5.833, 4.237], [9.835, 9.175, 0.636], [6.72, 8.015, 9.561], [9.81, 8.641, 6.243], [7.072, 4.315, 7.166], [8.964, 1.533, 4.919], [6.639, 1.061, 5.778], [7.847, 6.688, 0.581], [6.418, 3.619, 1.052], [0.111, 2.91, 5.15], [1.365, 10.368, 2.015], [0.235, 7.351, 10.497], [9.451, 1.262, 9.81], [5.451, 9.2, 3.176], [6.921, 1.747, 10.428], [0.749, 9.876, 10.09], [10.635, 2.936, 8.464], [8.243, 3.943, 10.13], [3.433, 1.074, 2.278], [8.517, 0.464, 1.105], [0.136, 0.247, 5.134], [10.865, 5.456, 8.817], [1.391, 9.069, 4.344], [8.653, 3.668, 2.387], [6.193, 4.303, 3.573], [4.876, 2.617, 7.201], [10.525, 10.697, 7.719], [2.54, 0.409, 4.496], [1.314, 4.474, 6.912], [7.257, 8.402, 4.932], [10.22, 9.755, 3.144], [2.219, 6.349, 8.825], [2.164, 9.908, 6.54], [2.876, 6.743, 5.871], [6.916, 1.925, 3.186], [3.192, 9.981, 8.846], [7.641, 10.697, 3.721], [0.869, 7.651, 2.48], [5.462, 6.404, 5.204], [6.819, 6.66, 2.97], [0.077, 4.352, 2.663], [9.685, 4.654, 6.679], [4.458, 8.423, 6.956], [5.109, 7.522, 1.004], [9.473, 6.614, 2.7], [10.513, 3.094, 0.494], [10.574, 1.816, 2.882], [4.392, 5.563, 7.39], [5.656, 4.048, 9.623], [1.42, 0.982, 8.892], [3.53, 7.469, 3.2], [7.557, 9.47, 7.53], [4.531, 1.85, 4.704], [7.597, 10.389, 10.044], [4.487, 0.014, 6.758], [7.978, 5.497, 5.008], [2.468, 3.091, 3.748], [0.484, 8.038, 8.01], [2.693, 0.289, 11.029], [7.868, 8.757, 2.283], [8.053, 6.764, 7.248], [9.487, 8.812, 9.146], [3.675, 9.552, 1.458]], "Si": [[8.108, 7.081, 2.098], [5.099, 1.421, 6.167], [2.042, 10.82, 9.671], [3.628, 9.851, 7.285], [7.043, 3.385, 2.523], [7.726, 9.144, 9.057], [7.504, 1.083, 4.428], [6.967, 9.228, 3.64], [4.468, 6.907, 6.343], [6.785, 3.381, 10.554], [10.166, 3.169, 2.043], [1.523, 10.52, 5.2], [3.234, 1.689, 3.777], [2.816, 10.897, 1.467], [10.519, 1.603, 4.522], [0.703, 6.781, 9.05], [10.664, 8.832, 10.455], [6.59, 5.713, 4.244], [8.19, 5.3, 6.618], [10.937, 4.345, 7.613], [4.434, 8.353, 2.212], [0.586, 9.219, 2.837], [10.404, 9.115, 7.622], [8.11, 0.69, 10.659]]}}, "structure_relaxed_by_dft": {"cubic_cell_side_angstrom": 11.064, "positions_angstrom": {"Al": [[6.338, 7.218, 10.972], [1.083, 4.005, 4.206], [2.145, 7.276, 4.225], [10.788, 1.063, 8.56], [9.036, 10.104, 1.903], [5.528, 4.081, 7.871], [8.112, 8.258, 6.362], [11.061, 6.134, 2.845], [2.57, 5.59, 7.314], [9.706, 3.089, 10.041]], "O": [[1.098, 5.828, 4.243], [9.813, 9.175, 0.638], [6.69, 7.997, 9.524], [9.807, 8.612, 6.216], [7.062, 4.303, 7.151], [8.946, 1.526, 4.914], [6.629, 1.057, 5.783], [7.815, 6.665, 0.552], [6.406, 3.61, 1.053], [0.106, 2.915, 5.148], [1.359, 10.371, 2.025], [0.236, 7.337, 10.492], [9.433, 1.263, 9.787], [5.431, 9.172, 3.164], [6.901, 1.754, 10.384], [0.748, 9.86, 10.068], [10.62, 2.92, 8.44], [8.239, 3.942, 10.119], [3.448, 1.07, 2.281], [8.492, 0.478, 1.102], [0.138, 0.252, 5.137], [10.855, 5.43, 8.819], [1.386, 9.058, 4.342], [8.636, 3.649, 2.393], [6.175, 4.288, 3.571], [4.865, 2.62, 7.211], [10.503, 10.671, 7.699], [2.543, 0.406, 4.495], [1.33, 4.459, 6.906], [7.249, 8.369, 4.91], [10.188, 9.755, 3.145], [2.232, 6.332, 8.826], [2.163, 9.884, 6.542], [2.868, 6.74, 5.868], [6.892, 1.908, 3.184], [3.196, 9.951, 8.847], [7.621, 10.668, 3.709], [0.86, 7.644, 2.481], [5.454, 6.396, 5.183], [6.806, 6.64, 2.948], [0.074, 4.347, 2.664], [9.679, 4.656, 6.667], [4.464, 8.411, 6.944], [5.082, 7.487, 0.991], [9.455, 6.599, 2.67], [10.501, 3.08, 0.491], [10.562, 1.806, 2.879], [4.396, 5.554, 7.372], [5.651, 4.081, 9.614], [1.419, 0.977, 8.85], [3.51, 7.451, 3.2], [7.559, 9.46, 7.501], [4.523, 1.857, 4.713], [7.584, 10.364, 10.024], [4.478, 0.019, 6.76], [7.971, 5.486, 4.992], [2.458, 3.088, 3.74], [0.486, 8.003, 7.995], [2.678, 0.31, 11.01], [7.849, 8.738, 2.261], [8.041, 6.756, 7.233], [9.469, 8.786, 9.125], [3.659, 9.532, 1.445]], "Si": [[8.089, 7.064, 2.067], [5.09, 1.423, 6.175], [2.042, 10.805, 9.651], [3.628, 9.828, 7.285], [7.026, 3.368, 2.524], [7.709, 9.123, 9.031], [7.486, 1.071, 4.426], [6.949, 9.198, 3.621], [4.467, 6.898, 6.325], [6.775, 3.389, 10.535], [10.151, 3.161, 2.041], [1.524, 10.502, 5.204], [3.233, 1.69, 3.776], [2.811, 10.885, 1.464], [10.5, 1.6, 4.52], [0.711, 6.759, 9.051], [10.642, 8.819, 10.44], [6.581, 5.701, 4.229], [8.181, 5.29, 6.603], [10.928, 4.33, 7.599], [4.41, 8.325, 2.198], [0.575, 9.214, 2.834], [10.391, 9.088, 7.603], [8.089, 0.693, 10.63]]}}, "run_times": ["melt and quench on the learned potential PET-MAD-S 1.6 (with VASP's single points, to correct its pressure), 6 runs (97 to 102 atoms): 2,769 to 5,760 s each on 4 vCPUs (AMD EPYC, Intel Xeon).", "r²SCAN+rVV10 relaxation in VASP, 6 runs (97 to 102 atoms): 228 to 786 s each on 16 vCPUs (AMD EPYC, Intel Xeon).", "r²SCAN response to a field in VASP, 4 runs (97 to 102 atoms): 565 to 1,538 s each on 16 vCPUs (AMD EPYC, Intel Xeon).", "r²SCAN+rVV10 force constants in VASP, 4 runs (97 to 102 atoms): 450 to 543 s each on 16 vCPUs (AMD EPYC, Intel Xeon).", "r²SCAN+rVV10 elastic constants in VASP, 6 runs (97 to 102 atoms): 591 to 1,081 s each on 16 vCPUs (AMD EPYC, Intel Xeon).", "HSE06 levels in VASP, 4 runs (97 to 102 atoms): 86 to 143 s each on 16 vCPUs (AMD EPYC).", "r²SCAN optical spectrum in VASP, 4 runs (97 to 102 atoms): 434 to 539 s each on 16 vCPUs (AMD EPYC, Intel Xeon).", "r²SCAN response to a field in VASP (again, by damped steps, as the Born charges had missed their sum rule), 2 runs (97 to 102 atoms): 1,861 to 1,974 s each on 16 vCPUs (AMD EPYC)."]}